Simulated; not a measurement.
{"subject": "Diffusion of Mo along the Σ9 (114)[1-10] symmetric tilt boundary of Ir (fcc)", "series": ["Solutes and the host's own atoms diffusing along the Σ9 (114)[1-10] symmetric tilt boundary of Ir (fcc), in which the moving element changes", "Diffusion of Mo along grain boundaries of Ir (fcc), in which the boundary changes", "Diffusion of Mo along the Σ9 (114)[1-10] symmetric tilt boundary of metals, in which the host changes"], "method": "Plane-wave PAW r²SCAN, at a cutoff of 570 eV, with no spin–orbit coupling, zero-point energy, tunnelling or entropy. The periodic cell has 200 sites and one defect, 10.9 Å from its images. Its size is fixed, as are the atoms at its second boundary, 11.6 Å away. The perfect crystal's cell has 108 sites, and meshes that are about as dense. A learned potential proposed the defect's forms and the hops between them, some of several atoms at once, within about 4.5 Å of the boundary. An optimiser of ours then relaxed on r²SCAN's forces the forms that might be lowest, and the forms and saddles of the lowest routes, aiming at 0.03 eV/Å, on 4 k-points and with a Gaussian smearing of 0.25 eV. Those runs had no spin. It passed by those of the host's hops that the potential, corrected by the case's DFT results, put about 0.3 eV or more under their route's top. For some lesser hop it found only a path that stays under the route's top, and no saddle. Hops in which atoms pass from site to site in a ring round the cell were left out. Each relaxed hop was traced from end to end, in steps that move no atom by more than about 1 Å, so a short one may have no points but its ends and its top. No frequencies were calculated. Each energy is a single point on 21 k-points, with a search for lower electronic states, extrapolated from a smearing of 0.15 eV. There the program solves a few k-points and interpolates to the rest, and the search's trials take a coarser mesh. The other methods are such single points on r²SCAN's deciding structures, on 21 k-points, scaled to their own volume of Ir: PBEsol (330 eV, lengths × 0.9959) and RPBE (330 eV, lengths × 1.011). Lengths, charges and moments are r²SCAN's. A route is a chain of hops that carries Mo on without end, at least partly along the named direction, and its migration barrier is its highest point over that defect's lowest form. A guest and its vacancy or extra atom travel together, within about half the cell's width, so routes on which they part are left out. Each activation energy counts from the lowest state in its own cell, so where the boundary binds the mover it can have a higher one than the crystal and still carry more. An activation energy adds the cost of forming that defect from the lowest state of Mo in the same cell, with the host's atoms taken from or given to the perfect crystal.", "known_errors": "In random cases without a gap, a second search, twice as hard and on another potential, changed the easiest direction's value by 0.03 eV on average (2% of the mean value), and by over 0.1 eV in 4 of 32, and the other direction's by 0.02 eV on average (1% of the mean value), and by over 0.1 eV in 3 of 32. In tests, mostly of metals' grain boundaries, a new search in a cell of about twice the area changed the easiest direction's value by 0.15 eV on average (8% of the mean value), and by over 0.1 eV in 7 of 12, and the other direction's by 0.13 eV on average (6% of the mean value), and by over 0.1 eV in 3 of 11. One ordered boundary or interface at 0 K isn't a real one, which is more disordered and has many routes.", "lab_check": "This sort missed its lab check, of activation energies in metals. Differences between guests in one metal were off by 0.41 eV, or 148% of their measured size. Differences between metals' self-diffusion were off by 0.50 eV, or 54% of their measured size. Most guests' measurements are of the triple product, which includes segregation, and were compared with the route's top over the guest in the perfect crystal. The median of three of our higher-energy boundaries stood for a polycrystal. Each was taken in its easiest direction, though a real polycrystal needs the harder ones too.", "clean_boundary": {"method": "r²SCAN", "crystal": "fcc", "sigma": 9, "disorientation_deg": 38.94, "energy_J_m2": 1.63, "excess_volume_A": 0.31, "work_of_separation_J_m2": 4.76, "roomiest_hole_radius_A": 2.07, "roomiest_hole_radius_in_the_bulk_A": 1.92, "repeat_in_coincidence_cells": 1, "found_by": "A search of 18,417 trials on interatomic potentials, ranked by the learned PET-MAD, varied the grains' slide, the boundary's number of atoms and its repeat, at the crystal's composition. r²SCAN relaxed the lowest candidates, and this is the lowest of those that ended soundly, or the simplest that ties with it. Another form lies within 3% of its energy."}, "in_the_perfect_crystal": [{"defect": "Mo on a site", "searched": {"PET-MAD": {"starts": 5, "forms": 1}, "r²SCAN": {"forms": 1}}, "forms": [{"form": "A", "Mo": {"neighbours_A": {"Ir": [2.7, 2.7, 2.7, 2.7, 2.7, 2.7, 2.7, 2.7, 2.7, 2.7, 2.7, 2.71]}, "next_atom_beyond_those_A": 3.84, "Voronoi_volume_A3": 14.0, "from_the_nearest_Ir_site_A": 0.0, "Bader_charge_e": 1.23}, "over_the_lowest_form_eV": {"r²SCAN": 0.0}}], "lowest_form_over_the_lowest_state_of_Mo_here_eV": {"r²SCAN": 0.0, "PBEsol": 0.0, "RPBE": 0.0}}, {"defect": "Mo in place of Ir, with one Ir vacancy", "searched": {"PET-MAD": {"starts": 20, "forms": 6, "paths": 12}, "r²SCAN": {"forms": 4, "paths": 2}}, "forms": [{"form": "A", "Mo": {"neighbours_A": {"Ir": [2.68, 2.68, 2.68, 2.68, 2.71, 2.71, 2.71, 2.72, 2.72, 2.72, 2.72, 2.76]}, "next_atom_beyond_those_A": 3.82, "Voronoi_volume_A3": 14.0, "from_the_nearest_Ir_site_A": 0.04, "Bader_charge_e": 1.24}, "emptiest_Ir_site_before_it_was_emptied": {"neighbours_A": {"Ir": [2.72, 2.72, 2.72, 2.72, 2.72, 2.72, 2.72, 2.72, 2.72, 2.72, 2.72, 2.72]}, "next_atom_beyond_those_A": 3.84, "Voronoi_volume_A3": 14.2}, "nearest_atom_to_that_site_now_A": 2.68, "Mo_to_that_A": 5.39, "over_the_lowest_form_eV": {"r²SCAN": 0.0}}, {"form": "B", "Mo": {"neighbours_A": {"Ir": [2.7, 2.7, 2.7, 2.7, 2.7, 2.7, 2.7, 2.71, 2.71, 2.71, 2.71, 2.71]}, "next_atom_beyond_those_A": 3.84, "Voronoi_volume_A3": 14.0, "from_the_nearest_Ir_site_A": 0.0, "Bader_charge_e": 1.23}, "emptiest_Ir_site_before_it_was_emptied": {"neighbours_A": {"Ir": [2.72, 2.72, 2.72, 2.72, 2.72, 2.72, 2.72, 2.72, 2.72, 2.72, 2.72, 2.72]}, "next_atom_beyond_those_A": 3.84, "Voronoi_volume_A3": 14.2}, "nearest_atom_to_that_site_now_A": 2.66, "Mo_to_that_A": 7.19, "over_the_lowest_form_eV": {"r²SCAN": 0.05}}, {"form": "C", "Mo": {"neighbours_A": {"Ir": [2.66, 2.66, 2.66, 2.66, 2.69, 2.69, 2.71, 2.73, 2.73, 2.73, 2.73]}, "next_atom_beyond_those_A": 3.77, "Voronoi_volume_A3": 15.0, "from_the_nearest_Ir_site_A": 0.05, "Bader_charge_e": 1.23}, "emptiest_Ir_site_before_it_was_emptied": {"neighbours_A": {"Ir": [2.72, 2.72, 2.72, 2.72, 2.72, 2.72, 2.72, 2.72, 2.72, 2.72, 2.72, 2.72]}, "next_atom_beyond_those_A": 3.84, "Voronoi_volume_A3": 14.2}, "nearest_atom_to_that_site_now_A": 2.67, "Mo_to_that_A": 2.67, "over_the_lowest_form_eV": {"r²SCAN": 0.25}}], "lowest_form_over_the_lowest_state_of_Mo_here_eV": {"r²SCAN": 1.59, "PBEsol": 1.84, "RPBE": 1.51}, "main_hops": [{"hop": 1, "between_forms": ["C", "C"], "atoms_that_move_A": [["Mo", 2.61]], "Mo_at_the_top": {"neighbours_A": {"Ir": [2.46, 2.46, 2.46, 2.46, 2.94, 2.95, 2.95, 2.95]}, "next_atom_beyond_those_A": 3.58, "Voronoi_volume_A3": 17.7, "Bader_charge_e": 1.22, "moment_muB": 0.59}, "top_over_its_two_ends_eV": {"r²SCAN": [2.79, 2.79]}, "top_over_the_lowest_form_eV": {"r²SCAN": 3.04}}], "lowest_route_in_any_direction": {"hops_in_a_repeat": 5, "repeat_A": 2.72, "highest_hop": 1, "migration_barrier_eV": {"r²SCAN": 3.04, "PBEsol": 3.13, "RPBE": 2.86}}}, {"defect": "Mo as an interstitial, or on a site beside an interstitial Ir atom", "not_calculated": "The learned potential put this defect's forms, and any routes that it found, over 1 eV above another's."}], "at_the_boundary": [{"defect": "Mo on a site", "searched": {"PET-MAD": {"starts": 35, "forms": 19}, "r²SCAN": {"forms": 4}}, "forms": [{"form": "A", "Mo": {"height_A": 0.8, "neighbours_A": {"Ir": [2.67, 2.67, 2.68, 2.68, 2.72, 2.72, 2.74, 2.74, 2.76, 2.77, 3.1, 3.1]}, "next_atom_beyond_those_A": 3.82, "Voronoi_volume_A3": 15.1, "from_the_nearest_Ir_site_A": 0.16, "Bader_charge_e": 1.23}, "over_the_lowest_form_eV": {"r²SCAN": 0.0}}], "lowest_form_over_the_lowest_state_of_Mo_here_eV": {"r²SCAN": 0.0, "PBEsol": 0.0, "RPBE": 0.0}}, {"defect": "Mo in place of Ir, with one Ir vacancy", "searched": {"PET-MAD": {"starts": 292, "forms": 288, "paths": 560}, "r²SCAN": {"forms": 52, "paths": 34, "further_tops_looked_at": 14}}, "forms": [{"form": "A", "Mo": {"height_A": 0.79, "neighbours_A": {"Ir": [2.67, 2.67, 2.68, 2.69, 2.72, 2.72, 2.74, 2.74, 2.77, 2.77, 3.06, 3.09]}, "next_atom_beyond_those_A": 3.8, "Voronoi_volume_A3": 15.1, "from_the_nearest_Ir_site_A": 0.17, "Bader_charge_e": 1.23}, "emptiest_Ir_site_before_it_was_emptied": {"height_A": 2.72, "neighbours_A": {"Ir": [2.61, 2.61, 2.64, 2.65, 2.65, 2.66, 2.66, 2.66, 2.72, 2.72, 2.84]}, "next_atom_beyond_those_A": 3.71, "Voronoi_volume_A3": 14.2}, "nearest_atom_to_that_site_now_A": 2.5, "Mo_to_that_A": 6.6, "over_the_lowest_form_eV": {"r²SCAN": 0.0}}, {"form": "B", "Mo": {"height_A": 0.8, "neighbours_A": {"Ir": [2.66, 2.68, 2.68, 2.7, 2.72, 2.72, 2.73, 2.74, 2.75, 2.76, 3.1, 3.1]}, "next_atom_beyond_those_A": 3.81, "Voronoi_volume_A3": 15.0, "from_the_nearest_Ir_site_A": 0.15, "Bader_charge_e": 1.23}, "emptiest_Ir_site_before_it_was_emptied": {"height_A": 2.72, "neighbours_A": {"Ir": [2.61, 2.61, 2.64, 2.65, 2.65, 2.66, 2.66, 2.66, 2.72, 2.72, 2.84]}, "next_atom_beyond_those_A": 3.71, "Voronoi_volume_A3": 14.2}, "nearest_atom_to_that_site_now_A": 2.5, "Mo_to_that_A": 5.35, "over_the_lowest_form_eV": {"r²SCAN": 0.03}}, {"form": "C", "Mo": {"height_A": 2.08, "neighbours_A": {"Ir": [2.67, 2.67, 2.73, 2.73, 2.75, 2.77, 2.79, 2.8, 2.82, 2.83, 2.89]}, "next_atom_beyond_those_A": 3.32, "Voronoi_volume_A3": 15.7, "from_the_nearest_Ir_site_A": 0.15, "Bader_charge_e": 1.23}, "emptiest_Ir_site_before_it_was_emptied": {"height_A": 1.62, "neighbours_A": {"Ir": [2.61, 2.61, 2.63, 2.63, 2.68, 2.68, 2.7, 2.72, 2.72, 2.77, 2.77]}, "next_atom_beyond_those_A": 3.67, "Voronoi_volume_A3": 14.3}, "nearest_atom_to_that_site_now_A": 2.5, "Mo_to_that_A": 3.74, "over_the_lowest_form_eV": {"r²SCAN": 0.4}}, {"form": "D", "Mo": {"height_A": 2.1, "neighbours_A": {"Ir": [2.67, 2.69, 2.74, 2.75, 2.76, 2.76, 2.79, 2.82, 2.82, 2.9]}, "next_atom_beyond_those_A": 3.36, "Voronoi_volume_A3": 17.5, "from_the_nearest_Ir_site_A": 0.11, "Bader_charge_e": 1.23}, "emptiest_Ir_site_before_it_was_emptied": {"height_A": 2.2, "neighbours_A": {"Ir": [2.7, 2.7, 2.7, 2.72, 2.72, 2.74, 2.75, 2.75, 2.77, 2.77, 3.0]}, "next_atom_beyond_those_A": 3.62, "Voronoi_volume_A3": 15.8}, "nearest_atom_to_that_site_now_A": 2.67, "Mo_to_that_A": 2.7, "over_the_lowest_form_eV": {"r²SCAN": 0.56}}, {"form": "E", "Mo": {"height_A": 0.51, "neighbours_A": {"Ir": [2.48, 2.59, 2.61, 2.65, 2.65, 2.68, 2.72, 2.74, 2.78, 2.87]}, "next_atom_beyond_those_A": 3.63, "Voronoi_volume_A3": 15.2, "from_the_nearest_Ir_site_A": 0.05, "Bader_charge_e": 1.2}, "emptiest_Ir_site_before_it_was_emptied": {"height_A": 1.62, "neighbours_A": {"Ir": [2.61, 2.61, 2.63, 2.63, 2.68, 2.68, 2.7, 2.72, 2.72, 2.77, 2.77]}, "next_atom_beyond_those_A": 3.67, "Voronoi_volume_A3": 14.3}, "nearest_atom_to_that_site_now_A": 2.52, "Mo_to_that_A": 2.74, "over_the_lowest_form_eV": {"r²SCAN": 0.97}}, {"form": "F", "Mo": {"height_A": 1.61, "neighbours_A": {"Ir": [2.52, 2.57, 2.61, 2.63, 2.64, 2.67, 2.69, 2.74, 2.75, 2.76]}, "next_atom_beyond_those_A": 3.64, "Voronoi_volume_A3": 14.8, "from_the_nearest_Ir_site_A": 0.04, "Bader_charge_e": 1.18}, "emptiest_Ir_site_before_it_was_emptied": {"height_A": 1.62, "neighbours_A": {"Ir": [2.61, 2.61, 2.63, 2.63, 2.68, 2.68, 2.7, 2.72, 2.72, 2.77, 2.77]}, "next_atom_beyond_those_A": 3.67, "Voronoi_volume_A3": 14.3}, "nearest_atom_to_that_site_now_A": 2.51, "Mo_to_that_A": 2.69, "over_the_lowest_form_eV": {"r²SCAN": 1.08}}, {"form": "G", "Mo": {"height_A": 1.6, "neighbours_A": {"Ir": [2.57, 2.58, 2.62, 2.62, 2.66, 2.66, 2.7, 2.72, 2.75, 2.76, 2.76]}, "next_atom_beyond_those_A": 3.67, "Voronoi_volume_A3": 14.1, "from_the_nearest_Ir_site_A": 0.02, "Bader_charge_e": 1.19}, "emptiest_Ir_site_before_it_was_emptied": {"height_A": 0.46, "neighbours_A": {"Ir": [2.56, 2.61, 2.61, 2.65, 2.72, 2.72, 2.72, 2.72, 2.77, 2.77, 2.93]}, "next_atom_beyond_those_A": 3.66, "Voronoi_volume_A3": 14.6}, "nearest_atom_to_that_site_now_A": 2.47, "Mo_to_that_A": 4.74, "over_the_lowest_form_eV": {"r²SCAN": 1.09}}, {"form": "H", "Mo": {"height_A": 1.58, "neighbours_A": {"Ir": [2.53, 2.59, 2.59, 2.61, 2.64, 2.67, 2.69, 2.74, 2.75, 2.78]}, "next_atom_beyond_those_A": 3.57, "Voronoi_volume_A3": 15.0, "from_the_nearest_Ir_site_A": 0.07, "Bader_charge_e": 1.18}, "emptiest_Ir_site_before_it_was_emptied": {"height_A": 0.46, "neighbours_A": {"Ir": [2.56, 2.61, 2.61, 2.65, 2.72, 2.72, 2.72, 2.72, 2.77, 2.77, 2.93]}, "next_atom_beyond_those_A": 3.66, "Voronoi_volume_A3": 14.6}, "nearest_atom_to_that_site_now_A": 2.46, "Mo_to_that_A": 2.7, "over_the_lowest_form_eV": {"r²SCAN": 1.14}}, {"form": "I", "Mo": {"height_A": 1.57, "neighbours_A": {"Ir": [2.63, 2.65, 2.73, 2.73, 2.75, 2.76, 2.76, 2.99]}, "next_atom_beyond_those_A": 3.38, "Voronoi_volume_A3": 19.5, "from_the_nearest_Ir_site_A": 1.51, "Bader_charge_e": 1.21}, "emptiest_Ir_site_before_it_was_emptied": {"height_A": 2.2, "neighbours_A": {"Ir": [2.7, 2.7, 2.7, 2.72, 2.72, 2.74, 2.75, 2.75, 2.77, 2.77, 3.0]}, "next_atom_beyond_those_A": 3.62, "Voronoi_volume_A3": 15.8}, "nearest_atom_to_that_site_now_A": 1.51, "Mo_to_that_A": 1.51, "over_the_lowest_form_eV": {"r²SCAN": 1.37}}], "lowest_form_over_the_lowest_state_of_Mo_here_eV": {"r²SCAN": 1.17, "PBEsol": 1.39, "RPBE": 1.12}, "main_hops": [{"hop": 1, "between_forms": ["D", "I"], "atoms_that_move_A": [["Mo", 1.45]], "Mo_at_the_top": {"height_A": 1.76, "neighbours_A": {"Ir": [2.63, 2.72, 2.72, 2.77, 2.8, 2.82, 3.03, 3.09, 3.11, 3.13]}, "next_atom_beyond_those_A": 3.43, "Voronoi_volume_A3": 19.5, "Bader_charge_e": 1.21, "moment_muB": 0.83}, "top_over_its_two_ends_eV": {"r²SCAN": [1.04, 0.23]}, "top_over_the_lowest_form_eV": {"r²SCAN": 1.6}}, {"hop": 2, "between_forms": ["C", "one that isn't listed"], "atoms_that_move_A": [["Ir", 2.43]], "Ir_at_the_top": {"height_A": 0.97, "neighbours_A": {"Ir": [2.48, 2.49, 2.49]}, "next_atom_beyond_those_A": 2.75, "Voronoi_volume_A3": 18.5, "Bader_charge_e": -0.0}, "top_over_the_lowest_form_eV": {"r²SCAN": 1.62}}, {"hop": 3, "between_forms": ["C", "D"], "atoms_that_move_A": [["Ir", 2.7]], "Ir_at_the_top": {"height_A": 1.65, "neighbours_A": {"Ir": [2.55, 2.56, 2.59, 2.59, 2.75, 2.84]}, "next_atom_beyond_those_A": 3.18, "Voronoi_volume_A3": 18.4, "Bader_charge_e": -0.04}, "top_over_its_two_ends_eV": {"r²SCAN": [1.27, 1.11]}, "top_over_the_lowest_form_eV": {"r²SCAN": 1.67}}, {"hop": 4, "between_forms": ["one that isn't listed", "one that isn't listed"], "atoms_that_move_A": [["Mo", 2.33]], "Mo_at_the_top": {"height_A": 1.1, "neighbours_A": {"Ir": [2.4, 2.51, 2.51]}, "next_atom_beyond_those_A": 2.91, "Voronoi_volume_A3": 18.7, "Bader_charge_e": 1.18, "moment_muB": 0.65}, "top_over_the_lowest_form_eV": {"r²SCAN": 2.67}}, {"hop": 5, "between_forms": ["one that isn't listed", "one that isn't listed"], "atoms_that_move_A": [["Ir", 2.36]], "Ir_at_the_top": {"height_A": 1.06, "neighbours_A": {"Ir": [2.43, 2.51, 2.53]}, "next_atom_beyond_those_A": 2.87, "Voronoi_volume_A3": 18.7, "Bader_charge_e": -0.02}, "top_over_the_lowest_form_eV": {"r²SCAN": 2.7}}, {"hop": 6, "between_forms": ["E", "H"], "atoms_that_move_A": [["Mo", 2.67]], "Mo_at_the_top": {"height_A": 0.88, "neighbours_A": {"Ir": [2.46, 2.47, 2.48, 2.61, 2.61, 2.79, 2.83]}, "next_atom_beyond_those_A": 3.31, "Voronoi_volume_A3": 17.3, "Bader_charge_e": 1.18}, "top_over_its_two_ends_eV": {"r²SCAN": [1.78, 1.6]}, "top_over_the_lowest_form_eV": {"r²SCAN": 2.75}}, {"hop": 7, "between_forms": ["G", "F"], "atoms_that_move_A": [["Ir", 2.73]], "Ir_at_the_top": {"height_A": 0.76, "neighbours_A": {"Ir": [2.47, 2.49, 2.51, 2.58, 2.6, 2.86, 2.89]}, "next_atom_beyond_those_A": 3.13, "Voronoi_volume_A3": 17.4, "Bader_charge_e": -0.0}, "top_over_its_two_ends_eV": {"r²SCAN": [1.67, 1.67]}, "top_over_the_lowest_form_eV": {"r²SCAN": 2.75}}], "lowest_route_along_[1-10]": {"hops_in_a_repeat": 8, "repeat_A": {"[1-10]": 2.72, "[22-1]": 0.0}, "highest_hop": 3, "migration_barrier_eV": {"r²SCAN": 1.67, "PBEsol": 1.74, "RPBE": 1.54}}, "lowest_route_along_[22-1]": {"hops_in_a_repeat": 33, "repeat_A": {"[1-10]": 0.0, "[22-1]": 11.53}, "highest_hop": 7, "migration_barrier_eV": {"r²SCAN": 2.75, "PBEsol": 2.73, "RPBE": 2.49}}}, {"defect": "Mo as an interstitial, or on a site beside an interstitial Ir atom", "searched": {"PET-MAD": {"starts": 233, "forms": 117, "paths": 1542}, "r²SCAN": {"forms": 19, "paths": 10, "further_tops_looked_at": 16}}, "forms": [{"form": "A", "Mo": {"height_A": 0.46, "neighbours_A": {"Ir": [2.69, 2.7, 2.7, 2.7, 2.74, 2.74, 2.76, 2.77, 2.78, 2.88, 2.88, 2.95, 3.08]}, "next_atom_beyond_those_A": 3.95, "Voronoi_volume_A3": 14.9, "from_the_nearest_Ir_site_A": 0.23, "Bader_charge_e": 1.22}, "Ir_atom_farthest_off_a_site": {"height_A": 1.37, "neighbours_A": {"Ir": [2.42, 2.43, 2.6, 2.61, 2.61, 2.62, 2.67, 2.68, 2.83]}, "next_atom_beyond_those_A": 3.76, "Voronoi_volume_A3": 14.3, "from_the_nearest_Ir_site_A": 1.49}, "Mo_to_that_A": 4.59, "host_atoms_well_off_their_sites": 3, "over_the_lowest_form_eV": {"r²SCAN": 0.0}}, {"form": "B", "Mo": {"height_A": 0.68, "neighbours_A": {"Ir": [2.54, 2.59, 2.68, 2.68, 2.69, 2.75, 2.81, 2.84, 2.85, 2.89, 2.91]}, "next_atom_beyond_those_A": 3.32, "Voronoi_volume_A3": 15.2, "from_the_nearest_Ir_site_A": 0.41, "Bader_charge_e": 1.23}, "Ir_atom_farthest_off_a_site": {"height_A": 1.36, "neighbours_A": {"Ir": [2.43, 2.43, 2.59, 2.61, 2.62, 2.62, 2.65, 2.68, 2.8]}, "next_atom_beyond_those_A": 3.74, "Voronoi_volume_A3": 14.2, "from_the_nearest_Ir_site_A": 1.45}, "Mo_to_that_A": 4.1, "host_atoms_well_off_their_sites": 3, "over_the_lowest_form_eV": {"r²SCAN": 0.05}}, {"form": "C", "Mo": {"height_A": 1.83, "neighbours_A": {"Ir": [2.67, 2.67, 2.7, 2.7, 2.74, 2.74, 2.76, 2.76, 2.81, 2.86, 2.86, 2.86]}, "next_atom_beyond_those_A": 3.59, "Voronoi_volume_A3": 14.9, "from_the_nearest_Ir_site_A": 0.05, "Bader_charge_e": 1.2}, "Ir_atom_farthest_off_a_site": {"height_A": 1.36, "neighbours_A": {"Ir": [2.42, 2.42, 2.6, 2.6, 2.61, 2.61, 2.67, 2.67, 2.81]}, "next_atom_beyond_those_A": 3.75, "Voronoi_volume_A3": 14.2, "from_the_nearest_Ir_site_A": 1.48}, "Mo_to_that_A": 5.96, "host_atoms_well_off_their_sites": 3, "over_the_lowest_form_eV": {"r²SCAN": 0.07}}, {"form": "D", "Mo": {"height_A": 0.78, "neighbours_A": {"Ir": [2.64, 2.65, 2.7, 2.72, 2.73, 2.79, 2.8, 2.85, 2.87, 2.89, 2.92, 3.18]}, "next_atom_beyond_those_A": 3.81, "Voronoi_volume_A3": 15.8, "from_the_nearest_Ir_site_A": 0.03, "Bader_charge_e": 1.22}, "Ir_atom_farthest_off_a_site": {"height_A": 2.21, "neighbours_A": {"Ir": [2.41, 2.44, 2.44, 2.62, 2.7, 2.72, 2.76]}, "next_atom_beyond_those_A": 3.35, "Voronoi_volume_A3": 15.7, "from_the_nearest_Ir_site_A": 1.38}, "Mo_to_that_A": 5.01, "host_atoms_well_off_their_sites": 3, "over_the_lowest_form_eV": {"r²SCAN": 0.4}}, {"form": "E", "Mo": {"height_A": 1.05, "neighbours_A": {"Ir": [2.38, 2.48, 2.53, 2.62, 2.67, 2.81, 2.82, 2.91, 2.92]}, "next_atom_beyond_those_A": 3.23, "Voronoi_volume_A3": 15.3, "from_the_nearest_Ir_site_A": 0.4, "Bader_charge_e": 1.22}, "Ir_atom_farthest_off_a_site": {"height_A": 0.48, "neighbours_A": {"Mo": [2.38], "Ir": [2.38, 2.45, 2.45, 2.5, 2.75, 2.76, 2.84]}, "next_atom_beyond_those_A": 3.31, "Voronoi_volume_A3": 14.0, "from_the_nearest_Ir_site_A": 1.82}, "Mo_to_that_A": 2.38, "host_atoms_well_off_their_sites": 1, "over_the_lowest_form_eV": {"r²SCAN": 0.59}}, {"form": "F", "Mo": {"height_A": 1.34, "neighbours_A": {"Ir": [2.4, 2.4, 2.53, 2.6, 2.6, 2.69, 2.72, 2.72, 2.72]}, "next_atom_beyond_those_A": 3.69, "Voronoi_volume_A3": 14.2, "from_the_nearest_Ir_site_A": 1.47, "Bader_charge_e": 1.17}, "host_atoms_well_off_their_sites": 2, "over_the_lowest_form_eV": {"r²SCAN": 0.87}}, {"form": "G", "Mo": {"height_A": 0.74, "neighbours_A": {"Ir": [2.68, 2.68, 2.71, 2.71, 2.71, 2.73, 2.74, 2.8, 2.8, 2.82, 2.82, 2.92]}, "next_atom_beyond_those_A": 3.84, "Voronoi_volume_A3": 15.0, "from_the_nearest_Ir_site_A": 0.11, "Bader_charge_e": 1.24}, "Ir_atom_farthest_off_a_site": {"height_A": 1.52, "neighbours_A": {"Ir": [2.43, 2.6, 2.6, 2.66, 2.69, 2.71, 2.74, 2.78, 3.05], "Mo": [2.74]}, "next_atom_beyond_those_A": 3.58, "Voronoi_volume_A3": 15.2, "from_the_nearest_Ir_site_A": 1.53}, "Mo_to_that_A": 2.74, "host_atoms_well_off_their_sites": 5, "over_the_lowest_form_eV": {"r²SCAN": 1.02}}, {"form": "H", "Mo": {"height_A": 0.69, "neighbours_A": {"Ir": [2.37, 2.53, 2.53, 2.56, 2.56, 2.59, 2.67, 2.68, 2.77, 2.77]}, "next_atom_beyond_those_A": 3.35, "Voronoi_volume_A3": 13.4, "from_the_nearest_Ir_site_A": 0.54, "Bader_charge_e": 1.19}, "Ir_atom_farthest_off_a_site": {"height_A": 0.49, "neighbours_A": {"Mo": [2.37], "Ir": [2.42, 2.42, 2.47, 2.47, 2.79, 2.8, 2.8]}, "next_atom_beyond_those_A": 3.39, "Voronoi_volume_A3": 14.0, "from_the_nearest_Ir_site_A": 1.84}, "Mo_to_that_A": 2.37, "host_atoms_well_off_their_sites": 1, "over_the_lowest_form_eV": {"r²SCAN": 1.17}}, {"form": "I", "Mo": {"height_A": 2.04, "neighbours_A": {"Ir": [2.33, 2.48, 2.51, 2.53, 2.56, 2.66, 2.84, 2.84]}, "next_atom_beyond_those_A": 3.15, "Voronoi_volume_A3": 14.4, "from_the_nearest_Ir_site_A": 0.59, "Bader_charge_e": 1.2}, "Ir_atom_farthest_off_a_site": {"height_A": 1.16, "neighbours_A": {"Ir": [2.31, 2.39, 2.57, 2.6, 2.62], "Mo": [2.33]}, "next_atom_beyond_those_A": 2.9, "Voronoi_volume_A3": 14.4, "from_the_nearest_Ir_site_A": 1.53}, "Mo_to_that_A": 2.33, "host_atoms_well_off_their_sites": 2, "over_the_lowest_form_eV": {"r²SCAN": 1.85}}, {"form": "J", "Mo": {"height_A": 0.83, "neighbours_A": {"Ir": [2.42, 2.44, 2.48, 2.5, 2.53, 2.59, 2.67, 2.84]}, "next_atom_beyond_those_A": 3.09, "Voronoi_volume_A3": 14.6, "from_the_nearest_Ir_site_A": 0.83, "Bader_charge_e": 1.2}, "Ir_atom_farthest_off_a_site": {"height_A": 0.5, "neighbours_A": {"Ir": [2.41, 2.49, 2.51, 2.51, 2.52, 2.64, 2.69, 2.69, 2.71]}, "next_atom_beyond_those_A": 3.17, "Voronoi_volume_A3": 13.6, "from_the_nearest_Ir_site_A": 1.63}, "Mo_to_that_A": 3.49, "host_atoms_well_off_their_sites": 3, "over_the_lowest_form_eV": {"r²SCAN": 2.89}}, {"form": "K", "Mo": {"height_A": 2.46, "neighbours_A": {"Ir": [2.33, 2.45, 2.55, 2.55, 2.59, 2.77, 2.87, 2.91]}, "next_atom_beyond_those_A": 3.0, "Voronoi_volume_A3": 14.7, "from_the_nearest_Ir_site_A": 0.65, "Bader_charge_e": 1.2}, "Ir_atom_farthest_off_a_site": {"height_A": 2.69, "neighbours_A": {"Ir": [2.3, 2.42, 2.56, 2.6, 2.68], "Mo": [2.33]}, "next_atom_beyond_those_A": 2.96, "Voronoi_volume_A3": 14.3, "from_the_nearest_Ir_site_A": 1.49}, "Mo_to_that_A": 2.33, "host_atoms_well_off_their_sites": 3, "over_the_lowest_form_eV": {"r²SCAN": 3.19}}], "lowest_form_over_the_lowest_state_of_Mo_here_eV": {"r²SCAN": 2.37, "PBEsol": 2.67, "RPBE": 2.22}, "main_hops": [{"hop": 1, "between_forms": ["F", "E"], "atoms_that_move_A": [["Mo", 1.19], ["Ir", 0.95], ["Ir", 0.92]], "Mo_at_the_top": {"height_A": 1.31, "neighbours_A": {"Ir": [2.33, 2.4, 2.46, 2.55, 2.65, 2.73, 2.73, 2.82]}, "next_atom_beyond_those_A": 3.03, "Voronoi_volume_A3": 14.4, "Bader_charge_e": 1.19}, "top_over_its_two_ends_eV": {"r²SCAN": [0.14, 0.43]}, "top_over_the_lowest_form_eV": {"r²SCAN": 1.02}}, {"hop": 2, "between_forms": ["D", "G"], "atoms_that_move_A": [["Ir", 1.53], ["Ir", 0.86]], "Ir_at_the_top": {"height_A": 1.57, "neighbours_A": {"Ir": [2.42, 2.49, 2.57, 2.77, 2.88, 2.92, 2.97, 2.97, 2.98], "Mo": [2.62]}, "next_atom_beyond_those_A": 3.25, "Voronoi_volume_A3": 15.6, "Bader_charge_e": -0.04}, "top_over_its_two_ends_eV": {"r²SCAN": [0.84, 0.22]}, "top_over_the_lowest_form_eV": {"r²SCAN": 1.25}}, {"hop": 3, "between_forms": ["K", "I"], "atoms_that_move_A": [["Mo", 2.11], ["Ir", 1.82], ["Ir", 1.79], ["Ir", 1.1], ["Ir", 0.98], ["Ir", 0.96], ["Ir", 0.85]], "Mo_at_the_top": {"height_A": 2.12, "neighbours_A": {"Ir": [2.28, 2.28, 2.38, 2.48, 2.54, 2.63]}, "next_atom_beyond_those_A": 2.9, "Voronoi_volume_A3": 13.6, "Bader_charge_e": 1.09}, "top_over_its_two_ends_eV": {"r²SCAN": [0.61, 1.96]}, "top_over_the_lowest_form_eV": {"r²SCAN": 3.81}}, {"hop": 4, "between_forms": ["H", "J"], "atoms_that_move_A": [["Ir", 2.22], ["Ir", 1.77]], "Ir_at_the_top": {"height_A": 1.14, "neighbours_A": {"Mo": [2.42], "Ir": [2.49, 2.51, 2.52, 2.6, 2.73, 2.78, 2.8, 2.86]}, "next_atom_beyond_those_A": 3.4, "Voronoi_volume_A3": 15.3, "Bader_charge_e": -0.11}, "top_over_its_two_ends_eV": {"r²SCAN": [2.69, 0.97]}, "top_over_the_lowest_form_eV": {"r²SCAN": 3.86}}], "lowest_route_along_[1-10]": {"hops_in_a_repeat": 6, "repeat_A": {"[1-10]": 2.72, "[22-1]": 0.0}, "highest_hop": 2, "migration_barrier_eV": {"r²SCAN": 1.25, "PBEsol": 1.11, "RPBE": 1.08}}, "lowest_route_along_[22-1]": {"hops_in_a_repeat": 15, "repeat_A": {"[1-10]": 0.0, "[22-1]": 11.53}, "highest_hop": 4, "migration_barrier_eV": {"r²SCAN": 3.86, "PBEsol": 3.87, "RPBE": 3.52}}}], "result": {"in the perfect crystal": {"carried_in_r²SCAN_by": "Mo in place of Ir, with one Ir vacancy", "activation_energy_eV": {"r²SCAN": 4.63, "PBEsol": 4.96, "RPBE": 4.37}}, "along [1-10]": {"carried_in_r²SCAN_by": "Mo in place of Ir, with one Ir vacancy", "activation_energy_eV": {"r²SCAN": 2.84, "PBEsol": 3.13, "RPBE": 2.66}}, "along [22-1]": {"carried_in_r²SCAN_by": "Mo in place of Ir, with one Ir vacancy", "activation_energy_eV": {"r²SCAN": 3.92, "PBEsol": 4.12, "RPBE": 3.61}}, "segregation_energy_eV_negative_if_bound": {"r²SCAN": -0.34, "PBEsol": -0.41, "RPBE": -0.32}, "easiest_top_over_the_lowest_state_in_the_perfect_crystal_eV": {"r²SCAN": 2.5, "PBEsol": 2.72, "RPBE": 2.34}, "easiest_direction_less_the_perfect_crystal_eV": {"r²SCAN": -1.79, "PBEsol": -1.83, "RPBE": -1.71}, "agreement": "The methods agree on the sign. In r²SCAN, PBEsol and RPBE the activation energy is lower along the boundary. They span 0.12 eV, or 7% of the largest.", "with_the_segregation_energy_counted": {"about": "That difference plus the segregation energy is the change in the activation energy of the flux of Mo, while it's dilute and in equilibrium with the perfect crystal. A strongly bound one soon fills its sites, and then gains less.", "easiest_direction_less_the_perfect_crystal_eV": {"r²SCAN": -2.13, "PBEsol": -2.25, "RPBE": -2.03}, "agreement": "The methods agree on the sign. In r²SCAN, PBEsol and RPBE that flux has a lower activation energy along the boundary. They span 0.22 eV, or 10% of the largest."}, "log10_rates": {"about": "The common logarithm of (kT/h) exp(−E/kT), per second, with that activation energy as E. The prefactor is assumed, and entropies and correlation are left out, so it may be off by a few powers of ten.", "at_100_C": {"easiest direction": {"r²SCAN": -25.5, "PBEsol": -29.4, "RPBE": -23.0, "spread": 6.4}, "perfect crystal": {"r²SCAN": -49.6, "PBEsol": -54.1, "RPBE": -46.1, "spread": 8.0}}, "at_400_C": {"easiest direction": {"r²SCAN": -8.1, "PBEsol": -10.3, "RPBE": -6.8, "spread": 3.5}, "perfect crystal": {"r²SCAN": -21.5, "PBEsol": -24.0, "RPBE": -19.6, "spread": 4.4}}}}, "structures": {"of": "Mo in place of Ir, with one Ir vacancy, at the boundary, relaxed in r²SCAN", "cell_A": [[10.8752, 0.0, 0.0], [5.4376, 11.5349, 0.0], [0.0, 0.0, 23.2829]], "boundary_at_z_A": 11.64, "symbols": "Ir Ir Ir Ir Ir Ir Ir Ir Ir Ir Ir Ir Ir Ir Ir Ir Ir Ir Ir Ir Ir Ir Ir Ir Ir Ir Ir Ir Ir Ir Ir Ir Ir Ir Ir Ir Ir Ir Ir Ir Ir Ir Ir Ir Ir Ir Ir Ir Ir Ir Ir Ir Ir Ir Ir Ir Ir Ir Ir Ir Ir Ir Ir Ir Ir Ir Ir Ir Ir Ir Ir Ir Ir Ir Ir Ir Ir Ir Ir Ir Ir Ir Ir Ir Ir Ir Ir Ir Ir Ir Ir Ir Ir Ir Ir Ir Ir Ir Ir Ir Ir Ir Ir Ir Ir Ir Ir Ir Ir Ir Ir Ir Ir Ir Ir Ir Ir Ir Ir Ir Ir Ir Ir Ir Ir Ir Ir Ir Ir Ir Ir Ir Ir Ir Ir Ir Ir Ir Ir Ir Ir Ir Ir Ir Ir Ir Ir Ir Ir Ir Ir Ir Ir Ir Ir Ir Ir Ir Ir Ir Ir Ir Ir Ir Ir Ir Ir Ir Ir Ir Ir Ir Ir Ir Ir Ir Ir Ir Ir Ir Ir Ir Ir Ir Ir Ir Ir Ir Ir Ir Ir Ir Ir Ir Ir Ir Ir Ir Mo", "lowest_form_A": [[2.04, 9.46, 0.51], [0.68, 4.57, 0.57], [0.68, 0.23, 0.78], [0.68, 7.23, 1.7], [2.04, 2.5, 1.78], [2.04, 4.4, 21.48], [0.68, 8.8, 21.66], [2.04, 1.82, 22.41], [2.04, 6.69, 22.83], [4.76, 9.46, 0.51], [3.4, 4.57, 0.57], [3.4, 0.23, 0.78], [3.4, 7.23, 1.7], [4.76, 2.5, 1.78], [4.76, 4.4, 21.48], [3.4, 8.8, 21.66], [4.76, 1.82, 22.41], [4.76, 6.69, 22.83], [7.48, 9.46, 0.51], [6.12, 4.57, 0.57], [6.12, 0.23, 0.78], [6.12, 7.23, 1.7], [7.48, 2.5, 1.78], [7.48, 4.4, 21.48], [6.12, 8.8, 21.66], [7.48, 1.82, 22.41], [7.48, 6.69, 22.83], [10.2, 9.46, 0.51], [8.84, 4.57, 0.57], [8.84, 0.23, 0.78], [8.84, 7.23, 1.7], [10.2, 2.5, 1.78], [10.2, 4.4, 21.48], [8.84, 8.8, 21.66], [10.2, 1.82, 22.41], [10.2, 6.69, 22.83], [3.4, 9.69, 2.73], [2.04, 5.18, 2.88], [3.4, 0.71, 3.39], [2.04, 7.76, 3.96], [3.4, 3.26, 4.19], [2.04, 10.37, 4.9], [3.4, 5.82, 5.2], [2.04, 1.36, 5.64], [3.41, 8.43, 6.2], [2.04, 3.88, 6.47], [3.39, 10.96, 7.16], [2.04, 6.5, 7.49], [3.39, 1.96, 7.92], [2.03, 9.04, 8.54], [3.4, 4.56, 8.66], [2.05, 0.07, 9.46], [3.4, 7.09, 9.8], [2.04, 2.72, 10.06], [3.42, 9.65, 10.79], [3.38, 4.87, 11.21], [3.36, 2.07, 12.25], [2.03, 7.13, 12.13], [2.05, 11.27, 12.39], [2.04, 4.18, 13.37], [3.4, 9.06, 13.49], [3.38, 6.35, 14.48], [2.04, 10.84, 15.04], [3.38, 3.75, 15.59], [2.04, 8.26, 15.82], [3.37, 1.19, 16.48], [2.04, 5.7, 16.81], [3.4, 10.18, 17.26], [2.04, 3.09, 17.83], [3.4, 7.64, 18.1], [2.04, 0.56, 18.76], [3.39, 5.02, 19.12], [2.04, 9.58, 19.54], [3.4, 2.49, 20.15], [2.04, 6.96, 20.28], [3.41, 11.44, 21.05], [0.68, 9.69, 2.73], [10.2, 5.18, 2.88], [0.68, 0.71, 3.39], [10.2, 7.76, 3.96], [0.68, 3.26, 4.19], [10.2, 10.37, 4.9], [0.68, 5.82, 5.21], [10.2, 1.36, 5.64], [0.68, 8.43, 6.22], [10.19, 3.88, 6.47], [0.68, 10.95, 7.17], [10.2, 6.5, 7.5], [0.68, 1.93, 7.93], [10.2, 9.04, 8.54], [0.68, 4.53, 8.65], [10.19, 0.06, 9.47], [0.68, 7.1, 9.8], [10.22, 2.71, 10.08], [0.69, 4.88, 11.21], [0.72, 2.06, 12.25], [10.21, 7.1, 12.15], [10.18, 11.27, 12.4], [10.22, 4.28, 13.35], [0.68, 9.1, 13.48], [10.18, 1.86, 14.38], [0.69, 6.35, 14.47], [10.18, 10.86, 15.04], [0.7, 3.75, 15.59], [10.2, 8.27, 15.82], [0.7, 1.19, 16.48], [10.2, 5.7, 16.82], [0.68, 10.18, 17.27], [10.2, 3.1, 17.85], [0.68, 7.64, 18.1], [10.21, 0.57, 18.76], [0.68, 5.02, 19.12], [10.19, 9.58, 19.54], [0.68, 2.49, 20.15], [10.2, 6.96, 20.28], [0.67, 11.44, 21.05], [8.84, 9.69, 2.73], [7.48, 5.18, 2.88], [8.83, 0.71, 3.4], [7.48, 7.76, 3.96], [8.84, 3.26, 4.19], [7.48, 10.37, 4.9], [8.84, 5.82, 5.2], [7.48, 1.35, 5.65], [8.83, 8.42, 6.2], [7.48, 3.88, 6.48], [8.84, 10.96, 7.16], [7.48, 6.49, 7.49], [8.85, 1.96, 7.92], [7.48, 9.03, 8.52], [8.85, 4.55, 8.66], [7.46, 0.05, 9.51], [8.84, 7.1, 9.8], [7.48, 2.73, 10.05], [8.82, 9.66, 10.78], [8.85, 4.87, 11.21], [8.84, 2.04, 12.16], [7.48, 7.02, 12.19], [7.48, 11.32, 12.42], [7.48, 4.3, 13.34], [8.83, 9.07, 13.45], [7.47, 1.85, 14.38], [8.85, 6.36, 14.49], [7.48, 10.87, 15.02], [8.84, 3.78, 15.6], [7.48, 8.29, 15.8], [8.84, 1.17, 16.54], [7.48, 5.73, 16.81], [8.83, 10.18, 17.25], [7.48, 3.1, 17.86], [8.84, 7.63, 18.09], [7.48, 0.57, 18.78], [8.84, 5.03, 19.12], [7.48, 9.58, 19.54], [8.84, 2.5, 20.16], [7.48, 6.96, 20.27], [8.84, 11.44, 21.08], [6.12, 9.69, 2.73], [4.76, 5.18, 2.88], [6.12, 0.71, 3.4], [4.76, 7.76, 3.96], [6.12, 3.26, 4.2], [4.76, 10.37, 4.9], [6.12, 5.82, 5.2], [4.76, 1.36, 5.64], [6.12, 8.43, 6.21], [4.76, 3.88, 6.48], [6.12, 10.96, 7.16], [4.76, 6.5, 7.49], [6.11, 1.92, 7.96], [4.76, 9.03, 8.52], [6.11, 4.54, 8.66], [4.78, 0.05, 9.51], [6.12, 7.1, 9.81], [4.73, 2.71, 10.08], [6.12, 9.66, 10.78], [6.11, 4.87, 11.21], [6.11, 2.01, 12.16], [4.75, 7.02, 12.19], [4.78, 11.3, 12.41], [4.74, 4.29, 13.35], [6.12, 9.07, 13.44], [4.77, 1.87, 14.38], [6.11, 6.36, 14.5], [4.77, 10.86, 15.03], [6.12, 3.78, 15.61], [4.76, 8.28, 15.82], [6.11, 1.17, 16.54], [4.75, 5.7, 16.82], [6.13, 10.18, 17.25], [4.76, 3.1, 17.85], [6.11, 7.63, 18.09], [4.75, 0.57, 18.76], [6.12, 5.03, 19.11], [4.76, 9.58, 19.54], [6.12, 2.5, 20.16], [4.76, 6.96, 20.28], [6.12, 11.44, 21.08], [0.68, 9.56, 10.85]], "top_of_the_easiest_route_A": [[2.04, 9.46, 0.51], [0.68, 4.57, 0.57], [0.68, 0.23, 0.78], [0.68, 7.23, 1.7], [2.04, 2.5, 1.78], [2.04, 4.4, 21.48], [0.68, 8.8, 21.66], [2.04, 1.82, 22.41], [2.04, 6.69, 22.83], [4.76, 9.46, 0.51], [3.4, 4.57, 0.57], [3.4, 0.23, 0.78], [3.4, 7.23, 1.7], [4.76, 2.5, 1.78], [4.76, 4.4, 21.48], [3.4, 8.8, 21.66], [4.76, 1.82, 22.41], [4.76, 6.69, 22.83], [7.48, 9.46, 0.51], [6.12, 4.57, 0.57], [6.12, 0.23, 0.78], [6.12, 7.23, 1.7], [7.48, 2.5, 1.78], [7.48, 4.4, 21.48], [6.12, 8.8, 21.66], [7.48, 1.82, 22.41], [7.48, 6.69, 22.83], [10.2, 9.46, 0.51], [8.84, 4.57, 0.57], [8.84, 0.23, 0.78], [8.84, 7.23, 1.7], [10.2, 2.5, 1.78], [10.2, 4.4, 21.48], [8.84, 8.8, 21.66], [10.2, 1.82, 22.41], [10.2, 6.69, 22.83], [0.68, 9.7, 2.72], [2.04, 5.19, 2.88], [0.67, 0.72, 3.38], [2.04, 7.77, 3.96], [0.68, 3.28, 4.17], [2.04, 10.37, 4.89], [0.68, 5.85, 5.21], [2.03, 1.37, 5.61], [0.68, 8.43, 6.22], [2.05, 3.9, 6.46], [0.66, 10.98, 7.15], [2.05, 6.51, 7.51], [0.68, 1.97, 7.88], [2.02, 9.08, 8.52], [0.69, 4.57, 8.63], [0.68, 7.15, 9.85], [2.08, 2.73, 9.99], [0.66, 9.71, 10.77], [0.68, 4.84, 11.17], [0.69, 2.06, 12.13], [2.05, 6.92, 12.22], [2.01, 11.32, 12.39], [2.04, 4.29, 13.33], [0.68, 9.02, 13.42], [2.03, 1.82, 14.35], [0.68, 6.34, 14.53], [2.04, 10.81, 15.02], [0.68, 3.76, 15.6], [2.04, 8.26, 15.82], [0.68, 1.15, 16.53], [2.04, 5.68, 16.84], [0.68, 10.16, 17.26], [2.04, 3.09, 17.85], [0.68, 7.63, 18.1], [2.04, 0.56, 18.78], [0.68, 5.01, 19.13], [2.04, 9.57, 19.54], [0.68, 2.49, 20.16], [2.04, 6.95, 20.28], [0.68, 11.44, 21.08], [3.4, 9.7, 2.73], [4.76, 5.2, 2.88], [3.39, 0.71, 3.39], [4.76, 7.77, 3.97], [3.4, 3.27, 4.17], [4.75, 10.38, 4.88], [3.4, 5.85, 5.2], [4.75, 1.36, 5.62], [3.4, 8.45, 6.22], [4.76, 3.92, 6.46], [3.4, 10.98, 7.15], [4.77, 6.53, 7.51], [3.38, 2.0, 7.8], [4.76, 9.06, 8.52], [3.43, 4.56, 8.66], [4.71, 1.93, 9.99], [3.4, 7.18, 9.85], [3.39, 9.75, 10.75], [3.41, 4.87, 11.17], [3.39, 2.15, 12.17], [4.76, 6.95, 12.22], [4.76, 11.31, 12.4], [4.76, 4.3, 13.33], [3.4, 9.06, 13.4], [4.75, 1.83, 14.36], [3.4, 6.34, 14.53], [4.76, 10.81, 15.02], [3.4, 3.76, 15.6], [4.76, 8.26, 15.82], [3.39, 1.15, 16.53], [4.76, 5.68, 16.84], [3.4, 10.16, 17.26], [4.76, 3.09, 17.85], [3.4, 7.63, 18.1], [4.76, 0.56, 18.78], [3.4, 5.01, 19.13], [4.76, 9.57, 19.54], [3.4, 2.49, 20.16], [4.76, 6.95, 20.28], [3.4, 11.44, 21.08], [6.12, 9.7, 2.73], [7.48, 5.19, 2.88], [6.12, 0.71, 3.38], [7.48, 7.77, 3.97], [6.12, 3.27, 4.17], [7.48, 10.38, 4.9], [6.12, 5.85, 5.21], [7.49, 1.37, 5.61], [6.12, 8.46, 6.22], [7.47, 3.89, 6.46], [6.16, 10.99, 7.19], [7.47, 6.49, 7.5], [6.12, 1.98, 7.83], [7.5, 9.08, 8.54], [6.09, 4.56, 8.66], [7.35, 0.11, 9.43], [6.12, 7.15, 9.84], [7.44, 2.7, 10.0], [6.11, 9.71, 10.77], [6.11, 4.86, 11.17], [6.11, 2.18, 12.16], [7.47, 6.94, 12.21], [7.5, 11.28, 12.38], [7.47, 4.29, 13.33], [6.12, 9.06, 13.43], [7.47, 1.82, 14.35], [6.12, 6.34, 14.53], [7.48, 10.81, 15.06], [6.12, 3.76, 15.6], [7.47, 8.26, 15.82], [6.12, 1.15, 16.53], [7.48, 5.68, 16.84], [6.12, 10.16, 17.27], [7.48, 3.09, 17.85], [6.12, 7.63, 18.1], [7.48, 0.56, 18.78], [6.12, 5.01, 19.13], [7.48, 9.57, 19.54], [6.12, 2.49, 20.16], [7.48, 6.95, 20.28], [6.12, 11.44, 21.08], [8.83, 9.7, 2.72], [10.2, 5.19, 2.88], [8.84, 0.72, 3.38], [10.19, 7.79, 3.97], [8.84, 3.28, 4.17], [10.2, 10.37, 4.87], [8.84, 5.84, 5.2], [10.2, 1.37, 5.62], [8.83, 8.44, 6.23], [10.19, 3.92, 6.45], [8.85, 10.99, 7.19], [10.2, 6.54, 7.52], [8.84, 1.96, 7.89], [10.19, 9.09, 8.53], [8.83, 4.56, 8.64], [10.27, 0.1, 9.44], [8.84, 7.13, 9.84], [10.2, 2.72, 10.01], [8.87, 9.66, 10.79], [8.84, 4.83, 11.17], [8.83, 2.1, 12.14], [10.2, 6.95, 12.21], [10.2, 11.32, 12.4], [10.2, 4.29, 13.34], [8.83, 9.02, 13.46], [10.2, 1.83, 14.35], [8.84, 6.34, 14.53], [10.2, 10.82, 15.02], [8.84, 3.76, 15.6], [10.2, 8.27, 15.82], [8.84, 1.15, 16.52], [10.2, 5.68, 16.84], [8.84, 10.16, 17.26], [10.19, 3.09, 17.85], [8.84, 7.63, 18.1], [10.19, 0.56, 18.78], [8.84, 5.01, 19.13], [10.2, 9.57, 19.54], [8.84, 2.49, 20.16], [10.2, 6.95, 20.28], [8.84, 11.44, 21.08], [2.15, 0.12, 9.5]]}, "run_times": ["search for forms and paths on the learned potential PET-MAD, 28 runs (107 to 201 atoms): 2 to 3,136 s each on 8 vCPUs (AMD EPYC, AMD EPYC 9755, Intel Xeon).", "search for forms and paths on the learned potential PET-MAD, 3 runs (199 to 201 atoms): 56 to 17,061 s each on 16 vCPUs (AMD EPYC, AMD EPYC 9755, Intel Xeon).", "force constants on the learned potential PET-MAD, from which DFT's optimiser starts, 38 runs (199 to 201 atoms): 70 to 456 s each on 8 vCPUs (AMD EPYC, AMD EPYC 9755, Intel Xeon).", "r²SCAN relaxations of forms, paths and saddles in the DFT code, 44 runs (199 to 201 atoms): 24 to 365 s each on one H100.", "r²SCAN single point, with a search for lower electronic states, in the DFT code, 37 runs (107 to 201 atoms): 45 to 119 s each on one H100.", "PBEsol stresses of the perfect crystal, for its lattice, in the DFT code (1 atoms): 5 s on 16 vCPUs (AMD EPYC).", "PBEsol single point, with a search for lower electronic states, in the DFT code, 12 runs (199 to 201 atoms): 30 to 38 s each on one H100.", "RPBE stresses of the perfect crystal, for its lattice, in the DFT code (1 atoms): 5 s on 16 vCPUs (AMD EPYC).", "RPBE single point, with a search for lower electronic states, in the DFT code, 12 runs (199 to 201 atoms): 31 to 39 s each on one H100.", "r²SCAN single point, with a search for lower electronic states, in the DFT code, 2 runs (108 to 200 atoms): 49 to 76 s each on one H200.", "PBEsol single point, with a search for lower electronic states, in the DFT code (200 atoms): 31 s on one H200.", "RPBE single point, with a search for lower electronic states, in the DFT code (200 atoms): 30 s on one H200.", "r²SCAN relaxations of forms, paths and saddles in the DFT code, 7 runs (107 to 108 atoms): 246 to 1,227 s each on 8 vCPUs (AMD EPYC, AMD EPYC 9755, Intel Xeon, Intel Xeon Platinum 8488C).", "PBEsol single point, with a search for lower electronic states, in the DFT code, 5 runs (107 to 108 atoms): 201 to 459 s each on 8 vCPUs (AMD EPYC, AMD EPYC 9755).", "RPBE single point, with a search for lower electronic states, in the DFT code, 5 runs (107 to 108 atoms): 217 to 468 s each on 8 vCPUs (AMD EPYC, AMD EPYC 9755, Intel Xeon)."]}